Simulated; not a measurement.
{"formula": "Mg4Te3Se", "space_group": "P-4m2", "property": "second-order optical susceptibility", "method": {"name": "r²SCAN perturbation theory to third order, for the electrons at low frequency with the ions held, on the structure from r²SCAN+rVV10", "program": "The DFT code, with our own scripts for the figures over directions", "known_error": "In our tests on 17 crystals with gaps over 1.5 eV in r²SCAN, a main entry was typically 15% from the one measured with infrared light and at worst 3 times it, in NaNO₂, and small entries were far rougher."}, "notes": ["The response has local fields but no excitons, and keeps r²SCAN's own gap, which is about 2.8 eV on its k-mesh, though a mesh can miss the band edges.", "d is half of χ⁽²⁾, in Voigt's notation with x, y and z along a, b and c. Symmetry, and Kleinman's at low frequency, gives the entries that aren't listed, and all change sign in the inverted crystal.", "A powder's d is Kurtz and Perry's root mean square over orientations, which ignores phase matching. The largest d is a size, without its sign.", "Miller's ratio is the powder's d over the cube of the mean linear susceptibility.", "The values leave out spin–orbit coupling.", "The remaining notes are on the crystal's structure and ground state.", "The gap in r²SCAN+rVV10 is typically 20 to 30% too narrow, by our tests.", "With spin–orbit coupling a gap in r²SCAN+rVV10 is usually too narrow, so it needn't be nearer the real one than the gap without."], "values": {"powder_d_pm_per_V": 6.85, "largest_d_with_pump_and_harmonic_polarised_alike_pm_per_V": 9.36, "light_polarised_for_that_d": "at θ = 55° from z and φ = 0° from x", "d_pm_per_V": {"d31": 8.11}, "refractive_indices_for_light_polarised": {"across c": 2.197, "along c": 2.202}, "miller_ratio_pm_per_V": 0.122}, "structure": {"cell": {"a": 4.476, "c": 12.533}, "sites": [["Mg", "2g", 0, 0.5, 0.1314], ["Mg", "2g", 0, 0.5, 0.6074], ["Te", "1a", 0, 0, 0], ["Te", "2f", 0.5, 0.5, 0.2623], ["Se", "1d", 0, 0, 0.5]], "relaxed_in": "r²SCAN+rVV10", "starting_structure": "a calculated one from the Materials Project"}, "ground_state": {"method": "r²SCAN+rVV10", "program": "dft", "energy_above_hull_meV_per_atom": 19, "magnetic_order": "none"}, "run_times": {"this_property": ["r²SCAN DFPT Raman tensors and χ⁽²⁾ with their ground state (8 atoms, 50 k-points, 324-point k-mesh for the density and further k-points of its own for the field's response): 2.3 min on 16 vCPUs (AMD EPYC)."]}}